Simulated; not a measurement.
{"property": "XPS core-level shifts at a defect", "host": "silicon", "formula": "Si", "space_group": "Fd-3m", "defect": "Al on a site of Si next to Pt on a site of Si", "symbol": "Al_Si–Pt_Si(-1)", "charge": -1, "series": ["Core-level shifts of Al in silicon", "Core-level shifts of the host's atoms around a guest on a site of Si next to Pt on a site of Si in silicon"], "method": "Every value is calculated by DFT, and not measured, in the plane-wave PAW program VASP 6.6.1. The cell has 216 sites, on a lattice from r²SCAN in our DFT code, with one mean-value k-point, a cutoff of 320 eV and the PAW files Al_GW, Pt and Si_GW. The start is the lowest state of this charge in an earlier search of many sites, shapes and spins, in r²SCAN and HSE06. Its relaxation is in the meta-GGA r²SCAN, as a closed shell. That state's bonds, charges and core levels are used to choose at most three atoms, within 5.5 Å of the defect. On that structure, r²SCAN, the screened hybrid HSE06 and the GGA PBEsol give each one's binding energy as the difference of two total energies (ΔSCF), without and with a whole core hole. Its electron leaves the cell, the valence electrons relax, and the atoms and the other core electrons are held. The hole has no spin, and there is no spin–orbit coupling. Such an energy holds a constant of the PAW file, so only its shift is given, from a reference in the same supercell. Our own code aligns each cell with the perfect one by its far atoms' core levels, and takes out the potential of a charged defect's images, as Kumagai and Oba's point charges (Phys. Rev. B 89, 195205) in the crystal's calculated static permittivity. The warm-ups start from neutral atoms' density, which in a charged cell draws a harmless warning from VASP's mixer (BRMIX).", "definitions": "A positive shift is to a higher binding energy. It's that between two peaks of one sample, with one Fermi level, in the limit of few defects. A defect that moves the Fermi level also moves all the peaks together, which isn't counted. A charged defect's own potential is counted, with no screening by free carriers or by a nearby defect of the other sign. The initial-state part is from the Kohn–Sham core level in the ground state, and the screening part is the rest, which is negative where the electrons screen the hole better than at the reference. The final state is the one that an SCF with a closed shell reached, and there are no satellites, widths or intensities. Few atoms lie beside a dilute defect, so a shift doesn't show that its peak could be seen. A small v is a vacancy.", "lab_check": "This method missed its lab check, whose mark was a mean miss of 25%. On 36 shifts of a host's atom with one or two known bonds changed, r²SCAN's mean miss was 0.63 eV, or 56% of the measured shifts' mean size (59% in HSE06 and 52% in PBEsol). Of the 34 that were measured at 0.3 eV or more, it gave 33 the right sign and 1 almost no shift, but it gave the smaller shift of Si–H in silicon the wrong sign. All are lines of O, C, Si, Ge or As, so no metal's line was checked, and none was measured at a lone defect in a bulk crystal. They are of the same bond at a surface, at an interface or in a film, where its strain, screening and charge differ. Our shift was too large in 13 of the 14 where our defect was charged (mostly O–H), and too small in 15 of the 22 where it was neutral. On 6 shifts between two forms of a guest, mostly in heavily doped or implanted samples, r²SCAN's mean miss was 2.55 eV (89%), with every sign right. Most of that miss is from two shifts in SiO₂ between forms of opposite charge, which it made about 2.5 times too large.", "known_error": "In our tests in r²SCAN, a cell about twice as large moved 35 shifts at 16 charged defects by a mean 0.02 eV (1.5% of their mean size) and at most 0.08, and 12 shifts at 6 neutral ones by a mean 0.04 eV (6%) and at most 0.15, at a deep defect in silicon. A cutoff of 600 eV with harder PAW files for the light elements moved 20 shifts by a mean 0.01 eV (0.7%). Like atoms' core levels in the perfect cells differ by up to 0.04 eV, and mostly by under 0.01, so a shift of under 0.1 eV means little. Searching 61 defects again, with three times the random moves, found a lower state at 7 of their 183 stable charges (4%).", "notes": ["In the search for starts, another spin was too close to this closed shell to tell which is lower.", "Of the reference Pt_Si(0): In the search for starts, another spin was too close to this closed shell to tell which is lower.", "With one k-point, atoms that should be alike beside a deep defect in silicon can differ in their places and shifts, and the most shifted of them is the one given. ", "In our tests on a few gas molecules, the frozen core of this PAW file for Al put two Al 2p shifts a mean 0.15 eV (12%) off all-electron ΔSCF's in PySCF.", "In our tests on a few gas molecules, the frozen core of this PAW file for Si made Si 2p shifts about 10% larger than all-electron ΔSCF's in PySCF with bonds to F or Cl, and about 20% with bonds to O."], "run_times": ["r²SCAN relaxation in VASP, with core levels and a triplet's single point, 3 runs (216 atoms): 602 to 987 s each on 16 vCPUs (AMD EPYC, Intel Xeon).", "r²SCAN relaxation of the perfect cell in VASP, with core levels and Bader charges (216 atoms): 466 s on 16 vCPUs (AMD EPYC).", "r²SCAN single point in VASP, and its Bader charges in critic2 (216 atoms): 447 s on 16 vCPUs (Intel Xeon).", "r²SCAN single points without a core hole and with each, in VASP, from a semilocal warm-up, 4 runs (216 atoms): 386 to 884 s each on 16 vCPUs (AMD EPYC, Intel Xeon).", "HSE06 single point without a core hole, in VASP, from a semilocal warm-up, 3 runs (216 atoms): 1,251 to 1,465 s each on 16 vCPUs (AMD EPYC).", "HSE06 single point with a core hole, in VASP, from a semilocal warm-up, 4 runs (216 atoms): 870 to 1,709 s each on 16 vCPUs (AMD EPYC, Intel Xeon).", "PBEsol single points without a core hole and with each, in VASP, from a semilocal warm-up, 3 runs (216 atoms): 225 to 437 s each on 16 vCPUs (AMD EPYC).", "PBEsol single point without a core hole, in VASP, from a semilocal warm-up (216 atoms): 156 s on 16 vCPUs (AMD EPYC)."]}